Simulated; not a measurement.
{"formula": "Na3Cr3TaSe8", "space_group": "R-3m", "property": "relaxed structure and formation energy", "method": {"name": "r²SCAN", "program": "dft", "known_error": "On magnetic metals in our tests, it missed measured formation enthalpies by 0.08 eV per atom and volumes by 2% on average. Its competing phases and elements may have used any of our builds. Put on one zero, their energies agreed within 0.13 meV per atom in nine of ten, but about one magnetic run in fifty ended in another state."}, "notes": ["A learned potential took the relaxation's first steps, and DFT finished it. No distortion of lower symmetry was looked for, except any that an order of spins or orbitals brings, so the crystal may be unstable against one.", "The values with spin–orbit coupling rest on a further run, with no atom moved and the spins started along c. All the others leave it out.", "The hull is built from a list of measured and predicted phases of these elements, in the same method. Most of those were relaxed by a learned potential and then loosely by DFT, which in a few left the potential's cell as it was.", "In our tests the cohesive energies of 22 transition metals missed by 0.4 eV per atom on average, and a compound carries its elements' errors in proportion.", "The states at the Fermi level are averaged over about 0.1 eV.", "A label such as Se1 counts that element's sites, in the structure's order.", "The formation energy is relative to bcc Na, antiferromagnetic bcc Cr, bcc Ta and trigonal Se.", "Our list of phases has no other structure of this formula, so none was compared.", "Without a U, r²SCAN can turn an insulating sulfide or selenide with moments into a metal, as r²SCAN did GaV₄S₈ in our tests, though most such metals had no gap in HSE06 either.", "r²SCAN can give a metal moments that are too large, or that the real one lacks, and can choose the wrong order."], "caution": "Some of these results are doubtful; see the notes after them.", "values": {"formation_energy_eV_per_atom": -1.033, "energy_above_hull_meV_per_atom": 40, "cohesive_energy_eV_per_atom": 3.82, "band_gap_eV": 0.0, "states_at_fermi_level_per_eV_per_atom": 0.17, "unenhanced_sommerfeld_coefficient_mJ_per_K2_per_mol_of_atoms": 0.39, "density_g_per_cm3": 5.17, "volume_Å3_per_atom": 22.24, "magnetic_order": "ferromagnetic", "kind_of_order_is_decided_in_this_method": false, "net_moment_μB_per_formula_unit": 10.0, "formation_energy_with_spin_orbit_eV_per_atom": -1.032, "band_gap_with_spin_orbit_eV": 0.0, "states_at_fermi_level_with_spin_orbit_per_eV_per_atom": 0.17, "dimensions_of_bonding": 3, "is_polar": false, "nearest_neighbours_Å": {"Cr–Se": 2.57, "Ta–Se": 2.61, "Na–Se": 2.97}, "neighbours": {"Na": "6 Se at 2.97 Å [NaSe₆ octahedron, angles 78 to 102°]", "Cr": "6 Se at 2.57 Å [CrSe₆ octahedron, angles 87 to 93°]", "Ta": "6 Se at 2.61 Å [TaSe₆ octahedron, angles 87 to 93°]", "Se1": "3 Cr at 2.57 Å and 3 Na at 2.97 Å", "Se2": "2 Cr at 2.57 Å, 1 Ta at 2.61 Å and 2 Na at 2.97 Å"}, "shortest_distances_of_other_pairs_Å": {"Na–Na": 3.74, "Cr–Cr": 3.74, "Cr–Ta": 3.74}, "lowest_mixture_of_other_formulas": [{"formula": "NaCrSe2", "space_group": "R-3m", "share_of_atoms": 0.747, "formation_energy_eV_per_atom": -1.105, "structure_is_from": "the Materials Project"}, {"formula": "NaTa4Se8", "space_group": "P6_3/mmc", "share_of_atoms": 0.173, "formation_energy_eV_per_atom": -1.032, "structure_is_by_analogy": true}, {"formula": "CrTaSe4", "space_group": "P2/m", "share_of_atoms": 0.08, "formation_energy_eV_per_atom": -0.854, "structure_is_from": "Alexandria"}], "energy_above_that_mixture_meV_per_atom": 40}, "structure": {"cell": {"a": 7.484, "c": 20.628}, "sites": [["Na", "9d", 0.5, 0, 0.5], ["Cr", "9e", 0.5, 0, 0], ["Ta", "3a", 0, 0, 0], ["Se", "6c", 0, 0, 0.2656], ["Se", "18h", 0.1646, 0.8354, 0.5979]], "relaxed_in": "r²SCAN", "before_relaxation": {"source": "a calculated one from the Alexandria database", "space_group": "R-3m", "cell": {"a": 7.502, "c": 20.932}, "sites": [["Na", "9d", 0.5, 0, 0.5], ["Cr", "9e", 0.5, 0, 0], ["Ta", "3a", 0, 0, 0], ["Se", "6c", 0, 0, 0.2668], ["Se", "18h", 0.164, 0.836, 0.5986]]}}, "notes_on_the_results": {"notes": ["Through its 6 Se, Na shares edges with 4 Na, 4 Cr and 2 Ta, and corners with 6 Cr. Through its 6 Se, Cr shares edges with 4 Na, 4 Cr and 2 Ta, and corners with 6 Na. Through its 6 Se, Ta shares edges with 6 Na and 6 Cr.", "The magnetic order is undecided, since the lowest states are too close to rank with confidence.", "The Ta ions lie on a symmetry axis and, by a rough count from the net moment, may have their d level partly filled, and no run started from a Jahn–Teller distortion that alternates from ion to ion. So r²SCAN could have missed a gap that needs such a distortion, or an order of the orbitals or charges.", "Its Fermi level lies about 0.4 eV above a gap of about 0.6 eV, with 1 electron between them for every 15 atoms."]}, "run_times": {"relaxation_and_ground_state": ["The learned potential PET-OMat, first guess at the structure, which DFT may not use (15 atoms): 7 s on 4 vCPUs (AMD EPYC).", "r²SCAN single point (15 atoms, 3×3×3 k-mesh, spin-polarised): 9 s on 4 vCPUs (Intel Xeon).", "r²SCAN single point, 21 runs (spin-polarised): from 7 s (15 atoms, 162 k-points, light settings) to 1.8 min (60 atoms, 64 k-points, light settings) on 16 vCPUs, summing to 12 min.", "r²SCAN relaxation (15 atoms, 5×5×5 k-mesh, spin-polarised, 5 steps): 21 s on 16 vCPUs (Intel Xeon).", "r²SCAN single point with band energies, 2 runs (15 atoms, 400 k-points, spin-polarised): 42 s (bands at 90 k-points) and 45 s (bands at 3 k-points) on 16 vCPUs (Intel Xeon).", "r²SCAN single point with density of states (15 atoms, 4×4×4 k-mesh, 8×8×8 k-mesh for the density of states, spin-polarised): 24 s on 16 vCPUs (Intel Xeon).", "r²SCAN+SOC single point with density of states (15 atoms, 4×4×4 k-mesh, 8×8×8 k-mesh for the density of states): 1.9 min on 16 vCPUs (Intel Xeon).", "Together these used 4.2 vCPU-hours."]}}